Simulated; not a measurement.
{"formula": "Pd2Ag2Bi", "space_group": "C2/m", "property": "relaxed structure and formation energy", "method": {"name": "r²SCAN", "program": "dft", "known_error": "On compounds other than oxides and halides in our tests, it missed measured formation enthalpies by 0.06 eV per atom and volumes by 1.6% on average. Its competing phases and elements may have used any of our builds. Put on one zero, their energies agreed within 0.13 meV per atom in nine of ten, but about one magnetic run in fifty ended in another state."}, "notes": ["A learned potential took the relaxation's first steps, and DFT finished it. No distortion of lower symmetry was looked for, except any that an order of spins or orbitals brings, so the crystal may be unstable against one.", "The values with spin–orbit coupling rest on a further run, with no atom moved. All the others leave it out. In our tests on four compounds of Pb, formation energies lay 0.12 eV per atom below measured enthalpies on average without the coupling, and 0.03 below with it.", "The hull is built from a list of measured and predicted phases of these elements, in the same method. Most of those were relaxed by a learned potential and then loosely by DFT, which in a few left the potential's cell as it was.", "In our tests the cohesive energies of 22 transition metals missed by 0.4 eV per atom on average, and a compound carries its elements' errors in proportion.", "Without spin–orbit coupling, which lowers free atoms of Tl, Pb, Bi and Po, the cohesive energy is too high.", "The states at the Fermi level are averaged over about 0.1 eV.", "The formation energy is relative to fcc Pd (ferromagnetic in r²SCAN, unlike the real metal; the moments lower that metal by about 10 meV per Pd atom), fcc Ag and rhombohedral Bi.", "Our list of phases has no other structure of this formula, so none was compared."], "values": {"formation_energy_eV_per_atom": -0.1, "energy_above_hull_meV_per_atom": 73, "cohesive_energy_eV_per_atom": 3.34, "band_gap_eV": 0.0, "states_at_fermi_level_per_eV_per_atom": 0.35, "unenhanced_sommerfeld_coefficient_mJ_per_K2_per_mol_of_atoms": 0.83, "density_g_per_cm3": 11.73, "volume_Å3_per_atom": 18.05, "magnetic_order": "none", "formation_energy_with_spin_orbit_eV_per_atom": -0.062, "band_gap_with_spin_orbit_eV": 0.0, "states_at_fermi_level_with_spin_orbit_per_eV_per_atom": 0.37, "dimensions_of_bonding": 3, "is_polar": false, "nearest_neighbours_Å": {"Ag–Ag": 2.76, "Pd–Ag": 2.84, "Pd–Bi": 2.86}, "neighbours": {"Pd": "6 Ag at 2.84 to 3.05 Å, 3 Bi (2 at 2.86 and 1 at 2.87 Å) and 3 Pd (1 at 2.97 and 2 at 3.10 Å) [cuboctahedron]", "Ag": "3 Ag (1 at 2.76 and 2 at 2.90 Å), 6 Pd at 2.84 to 3.05 Å and 3 Bi (1 at 2.98 and 2 at 3.12 Å) [cuboctahedron]", "Bi": "6 Pd (4 at 2.86 and 2 at 2.87 Å) and 6 Ag (2 at 2.98 and 4 at 3.12 Å) [cuboctahedron]"}, "lowest_mixture_of_other_formulas": [{"formula": "PdAg3", "space_group": "P4/mmm", "share_of_atoms": 0.533, "formation_energy_eV_per_atom": -0.075, "structure_is_by_analogy": true}, {"formula": "PdBi", "space_group": "P6_3/mmc", "share_of_atoms": 0.311, "formation_energy_eV_per_atom": -0.298, "structure_is_from": "the Materials Project"}, {"formula": "Pd5Bi2", "space_group": "C2/m", "share_of_atoms": 0.156, "formation_energy_eV_per_atom": -0.256, "structure_is_from": "the Materials Project"}], "energy_above_that_mixture_meV_per_atom": 73}, "structure": {"cell": {"a": 8.625, "b": 4.281, "c": 6.201, "beta": 127.97}, "sites": [["Pd", "4i", 0.4016, 0, 0.2021], ["Ag", "4i", 0.1929, 0, 0.596], ["Bi", "2a", 0, 0, 0]], "relaxed_in": "r²SCAN", "before_relaxation": {"source": "a calculated one from the Alexandria database", "space_group": "C2/m", "cell": {"a": 8.769, "b": 4.304, "c": 6.285, "beta": 128.38}, "sites": [["Pd", "4i", 0.4014, 0, 0.2012], ["Ag", "4i", 0.1929, 0, 0.5964], ["Bi", "2a", 0, 0, 0]]}}, "notes_on_the_results": {"notes": ["No lower state came from starting with parallel spins."]}, "run_times": {"relaxation_and_ground_state": ["The learned potential PET-MAD, first guess at the structure, which DFT may not use (5 atoms): 16 s on 4 vCPUs (AMD EPYC).", "r²SCAN single point, 5 runs (5 atoms): from 9 s (108 k-points, spin-polarised) to 23 s (1,008 k-points) on 4 vCPUs (AMD EPYC), summing to 73 s.", "r²SCAN relaxation, 2 runs (5 atoms, 5 steps): 9 s (420 k-points) and 12 s (1,008 k-points) on 16 vCPUs (AMD EPYC).", "r²SCAN single point with band energies (5 atoms, 567 k-points, bands at 641 k-points): 9 s on 16 vCPUs (Intel Xeon).", "r²SCAN single point with density of states (5 atoms, 240 k-points, 1,920-point k-mesh for the density of states): 10 s on 16 vCPUs (Intel Xeon).", "r²SCAN+SOC single point with density of states (5 atoms, 240 k-points, 1,920-point k-mesh for the density of states): 23 s on 16 vCPUs (AMD EPYC).", "Together these used 23 vCPU-minutes."]}}